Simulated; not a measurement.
{"step": "Al(CH3)2* + RuCl4* → Al(CH3)2Cl* + RuCl3*", "face": "Ru(0001)", "about": "Part of a network of reactions for the thermal atomic layer deposition of Ru on itself. The slab was cut from the crystal at rev-vdW-DF2's lattice (a = 2.711, c = 4.276 Å), and is 6.4 Å thick, with its lowest 50% of atoms held. In rev-vdW-DF2's tests of this slab with Cl, CO and an adatom, a finer k-mesh than the energies' moved an energy of adsorption by up to 0.01 eV (0.5%), a wider cell (where the site was the same) by 0.01 eV (0.6%), and more held layers by 0.07 eV (3.3%), where the percentages are of those energies' mean size.", "method": "Plane-wave PAW DFT in our DFT code. rev-vdW-DF2 made the structures and vibrations, from starts that learned potentials proposed, and r²SCAN+rVV10, optB88-vdW and RPBE are single points on those structures. optB88-vdW is close kin to rev-vdW-DF2, so their agreement shows little, and RPBE has no dispersion, so it binds large fragments too weakly. A star marks what is adsorbed. Each fragment is alone in its cell on a clean face, where a film that grows is crowded and rough. Energies are electronic, with no zero-point energy unless they say so. The slab is Ru64, with its lowest 32 atoms held, in a cell of 1.02 nm² by 25 Å, with a dipole correction. Its k-mesh is 2×2 shifted for structures and 3×3 shifted for energies, which are extrapolated from a Gaussian smearing of 0.2 eV. Each energy had a search for lower electronic states. rev-vdW-DF2's also tested for a magnet, and the other methods have spin only where it found one. Wavenumbers are with the slab held still, so by the reduced mass the stretch of a bond to one of its atoms is too low, by up to about half where that atom is much the lighter. Reactants and products are each at their lowest found, and apart, from runs that aren't among those timed here. For a metal complex that any cycle doses, a whole silane, H2, O2, O3 and N2O, that is only among the forms in which it lands from the gas. Atoms count as bonded within 1.22 times the sum of their covalent radii plus 0.1 Å, and hollows of different stacking aren't told apart.", "search": "The learned potential PET-MAD began 36 scans and 80 guesses with the bonds half made, and refined the lowest, which it also tried at 24 other places. Another learned potential climbed from 32 copies of the lowest tops. DFT tried 4 of the lowest paths, and a lower one may exist. Moves between sites and conformers are taken to be faster than the step. One calculator jumped between all these structures, which is the likely cause of any warning on its trajectory's energy.", "known_errors": ["Against 15 barriers of small molecules on Ru, Rh, Ir and NiAl, derived from measurements (three are those of functionals that match molecular beams, one of them RPBE), the mean absolute error was 0.41 eV (46% of the mean size) in rev-vdW-DF2, 0.50 (55%) in r²SCAN+rVV10, 0.35 (39%) in optB88-vdW and 0.16 (18%) in RPBE. On average rev-vdW-DF2 put the 7 from the gas 0.56 eV (77%) too low, the 5 splittings on the surface 0.29 eV (31%) too low and the 3 recombinations 0.28 eV (22%) too high. In rev-vdW-DF2, 29 differences between them of over 0.2 eV (0.87 on average) were 58% off, and 86% had the right sign. So rev-vdW-DF2 missed our pass mark (0.2 eV and 25%, with differences under 50% off and 85% right in sign). RPBE met it. Trends between faces are barely tested. No measured case had a halogen, a precursor or a large ligand, or was on Mo or a silicide.", "In all 26 whole reactions that were checked against tabulated enthalpies (of metal halides, carbonyls and RuO₄), all four methods put the way from the gaseous precursor to the film too far uphill, by a mean 1.6 to 1.9 eV a molecule (47% to 57% of the mean size). Their spread doesn't show this error, and how it's shared among the steps is unknown.", "A random 162 steps were searched again on PET-MAD alone, about three times as hard and from another seed. In rev-vdW-DF2 its top was over 0.1 eV lower (about 14% of a typical barrier) in 24, and that much higher in 11. Only 10 of the lower ones were converged saddles that lead to the products, and those were at most 0.5 eV lower.", "As a test of the program alone, VASP made r²SCAN+rVV10 single points on the same structures for 1099 steps of smaller fragments without spin. Its barriers differed from our DFT code's by a mean 0.004 eV (0.6% of their mean size), and by at most 0.03."], "outcome": "On the lowest proposed path DFT couldn't converge this step's saddle, so the barrier is only an estimate, which may be too high or too low. The top is no stationary point: DFT relaxed it with its reacting coordinates held where PET-MAD's path was highest, and with springs on any other bond within the adsorbate that was about to part. ", "reaction_energy_eV": {"rev-vdW-DF2": 0.42, "r²SCAN+rVV10": 0.41, "optB88-vdW": 0.39, "RPBE": 0.45, "range": "0.06 eV, 14% of their mean size (0.03 eV without RPBE)", "signs": "agree"}, "in_rev-vdW-DF2": {"apart": {"Al(CH3)2*": "Al to 3 Ru; C to 1 Ru", "RuCl4*": "Ru to 3 Ru; Cl to 1 Ru (×2); Cl to 2 Ru (×2)", "Al(CH3)2Cl*": "Al to 3 Ru; Cl to 1 Ru", "RuCl3*": "Ru to 3 Ru; Cl to 1 Ru (×2); Cl to 2 Ru"}, "at_the_top": {"bonds_to_the_slab_Å": {"Al1–Ru(s)": [2.49, 2.61, 2.7], "C2–Ru(s)": [2.19], "H3–Ru(s)": [1.99], "Ru10–Ru(s)": [2.3], "Cl11–Ru(s)": [2.44], "Cl12–Ru(s)": [2.53, 2.54], "Cl13–Ru(s)": [2.45], "Cl14–Ru(s)": [2.5]}, "own_bonds_Å": {"Al1–C2": 2.42, "C2–H3": 1.15, "Al1–C6": 1.96, "Ru10–Cl11": 2.38, "Ru10–Cl12": 2.42, "Ru10–Cl13": 2.37, "Al1–Cl14": 2.46}, "bader_charge_e": -0.56, "bader_charges_e": {"Al1": 1.97, "C2": -0.41, "C6": -0.71, "Ru10": 0.54, "Cl11": -0.48, "Cl12": -0.43, "Cl13": -0.47, "Cl14": -0.63}, "work_function_eV": {"clean": 5.3, "with_it": 4.75}, "d_band_centre_of_the_bonded_atoms_when_clean_eV": -1.46, "largest_move_of_a_slab_atom_Å": 0.1, "wavenumbers_cm-1": "77i 27 36 53 64 67 97 105 116 125 133 140 152 171 185 189 192 199 215 218 248 254 274 277 407 634 654 661 682 762 1170 1273 1308 1392 1398 1413 2388 2866 2934 2944 3014 3019"}}, "run_times": ["a search for a fragment's poses with the learned potential PET-MAD (73 atoms): 759 s on 16 vCPUs (Intel Xeon).", "a search for a step's saddles with the learned potential PET-MAD (78 atoms): 3,125 s on 16 vCPUs (AMD EPYC).", "rev-vdW-DF2 search for a saddle and its ends in our DFT code, with the learned potential PET-MAD choosing the steps (78 atoms): 1,518 s on 16 vCPUs (AMD EPYC).", "rev-vdW-DF2 relaxation of a slab in our DFT code (64 atoms): 29 s on 16 vCPUs (AMD EPYC).", "rev-vdW-DF2 single point on a slab in our DFT code, with a search for lower electronic states, 3 runs (64 to 78 atoms): 18 to 369 s each on 16 vCPUs (AMD EPYC).", "r²SCAN+rVV10 single point on a slab in our DFT code, with a search for lower electronic states, 2 runs (64 to 78 atoms): 115 to 228 s each on 16 vCPUs (AMD EPYC).", "optB88-vdW single point on a slab in our DFT code, with a search for lower electronic states, 2 runs (64 to 78 atoms): 35 to 53 s each on 16 vCPUs (AMD EPYC).", "RPBE single point on a slab in our DFT code, with a search for lower electronic states, 2 runs (64 to 78 atoms): 31 to 57 s each on 16 vCPUs (AMD EPYC).", "searches for saddles and their ends with a learned potential, and not DFT (78 atoms): 15 s on one shared H100.", "rev-vdW-DF2 force constants of an adsorbate by finite differences in our DFT code, 3 runs (78 atoms): 839 to 1,481 s each on 16 vCPUs (Intel Xeon)."]}